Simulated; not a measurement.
{"formula": "Cs8As2Se", "space_group": "Immm", "property": "refractive index and optical absorption", "method": {"name": "r²SCAN+rVV10 by independent particles, moved to HSE06's gap, without excitons, local fields, phonons or spin–orbit coupling", "program": "dft", "known_error": "In our tests on 54 crystals with direct gaps over 1.2 eV, it missed the refractive index measured below the gap by 3% on average, while Abbe numbers were about a quarter too high, and absorption near the edge was often only half the measured."}, "notes": ["The onsets share the error of HSE06's gap. In our tests on 150 semiconductors to which it gave 1 to 4 eV, HSE06 missed the measured gap by 0.3 eV on average, and was up to about 1 eV too narrow in ionic ones."], "caution": "Some of these results are doubtful; see the notes after them.", "structure": {"cell": {"a": 6.02, "b": 8.684, "c": 18.138}, "sites": [["Cs", "4g", 0, 0.2723, 0], ["Cs", "4i", 0, 0, 0.1795], ["Cs", "8l", 0, 0.2329, 0.3506], ["As", "4j", 0.5, 0, 0.3181], ["Se", "2b", 0, 0.5, 0.5]], "relaxed_in": "r²SCAN+rVV10", "starting_structure": "a calculated one from the Alexandria database"}, "values": {"refractive_index_at_long_wavelengths": 2.47, "electronic_permittivity": 6.11, "refractive_index_at_589_nm": 2.93, "refractive_index_at_589_nm_by_polarisation": {"along a": 2.8, "along b": 2.62, "along c": 3.38}, "birefringence_at_long_wavelengths": 0.093, "birefringence_at_589_nm": 0.757, "abbe_number": null, "onset_of_direct_absorption_at_1_per_μm_eV": 1.54, "onset_above_band_gap_eV": 0.52, "onset_of_direct_absorption_at_10_per_μm_eV": 2.01, "direct_absorption_at_589_nm_per_μm": 21, "efficiency_of_an_ideal_solar_cell_0.5_μm_thick_by_direct_absorption_percent": 19.7}, "ground_state": {"method": "r²SCAN+rVV10", "program": "dft", "energy_above_hull_meV_per_atom": 3, "magnetic_order": "none"}, "notes_on_the_results": {"notes": ["Every transition is moved up by 0.42 eV, which makes the least direct gap 1.32 eV, as in HSE06. The band gap in HSE06 is 1.02 eV, and without phonons nothing is absorbed between the two.", "The transition across r²SCAN+rVV10's least direct gap, at Γ, is weak: its Kane energy 2|p|²/m is 0.26 eV, as a mean over polarisations (0.78 along a, 0.00 along b and 0.00 along c). The first transition at that point whose mean Kane energy is 1 eV or more lies 1.49 eV higher.", "Some polarisation reaches 1 per μm at 1.38 eV, and at 1.57 eV all of them do, a spread of 0.19 eV. By axis, it is first reached at 1.38 eV along a, 1.55 eV along b and 1.57 eV along c.", "Up to 8 eV, the mean ε₂, smoothed by 0.1 eV, has peaks of 4.2 at 2.1 eV and 8.8 at 3.2 eV.", "Light of 589 nm lies above the direct gap, so the index there is the real part of a complex one, which we haven't tested and which can change fast with the wavelength. The mean index rises by 0.0577 from 656 to 486 nm, for an Abbe number of 32.9, which doesn't count, since the crystal absorbs at or near those wavelengths.", "The mean indices, the absorption, its onsets and the efficiency are from n and k averaged over the three principal polarisations, whose permittivities are the eigenvalues of the complex tensor. The electronic permittivity is the mean of those eigenvalues in the static limit, and so needn't be the mean index squared. At 589 nm the three polarisations have indices of 2.62, 2.80 and 3.38, and coefficients 4πk/λ of 9.4, 8.1 and 46 per μm. Where the polarisations differ much, a real film or powder can be far from their mean, depending on its grains' size and orientation.", "Sunlight (AM1.5G) offers 46.9 mA/cm² above the band gap of 1.02 eV, of which a film 500 nm thick on a mirror, with no reflection at its front, absorbs 29.7 by direct transitions. With only the radiative loss of a perfect absorber with that gap, a film's efficiency would be 19.7%. With so indirect a gap a real film also absorbs with a phonon's help, as silicon does, and could be far more efficient.", "The remaining notes are on the crystal's structure and ground state.", "At its size, the gap in r²SCAN+rVV10 is typically 20 to 40% too narrow, by our tests, and can be under half the real one."]}, "run_times": {"this_property": ["HSE06 single point with band energies (11 atoms, 45 k-points, bands at 7 k-points): 28 s on 32 vCPUs (Intel Xeon).", "r²SCAN+rVV10 single point with independent-particle optics (11 atoms, 64 k-points, 32-point k-mesh for the optics, 138 bands, k·p interpolation between the k-points): 2.6 min on 4 vCPUs (Intel Xeon).", "r²SCAN+rVV10 single point with independent-particle optics (11 atoms, 64 k-points, 1 k-point for the optics, 21 empty bands): 89 s on 4 vCPUs (Intel Xeon).", "Together these used 31 vCPU-minutes."]}}